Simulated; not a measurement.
{"formula": "RbBiIn2Br6", "space_group": "R3", "property": "band gap", "method": {"name": "HSE06, without phonons or spin–orbit coupling, but for the values that name the coupling", "program": "dft", "known_error": "In our tests on 56 compounds of Tl, Pb or Bi, HSE06 without spin–orbit coupling missed the measured gap by 0.5 eV on average, and was usually too wide."}, "notes": ["The change that spin–orbit coupling makes to the gap is from HSE06 made self-consistent with it.", "In our tests on 16 gaps under 4 eV, HSE06 with the coupling was 0.2 eV narrower than measured on average, and it can be 1 eV narrower in an ionic crystal.", "Coordinates of k are in the reciprocal axes of the conventional cell."], "caution": "The crystal's structure or ground state is in some doubt; see the notes after the results.", "values": {"band_gap_eV": 3.14, "gap_type": "direct", "valence_top_at": "zone-boundary point k = (0, 0, 1.5)", "conduction_bottom_at": "zone-boundary point k = (0, 0, 1.5)", "least_direct_gap_eV": 3.14, "band_gap_with_spin_orbit_eV": 2.37, "gap_type_with_spin_orbit": "indirect", "least_direct_gap_with_spin_orbit_eV": 2.44}, "structure": {"cell": {"a": 8.407, "c": 18.108}, "sites": [["Rb", "3a", 0, 0, 0], ["Bi", "3a", 0, 0, 0.4661], ["In", "3a", 0, 0, 0.2373], ["In", "3a", 0, 0, 0.7612], ["Br", "9b", 0.0106, 0.747, 0.363], ["Br", "9b", 0.008, 0.4012, 0.21]], "relaxed_in": "r²SCAN+rVV10", "starting_structure": "a calculated one from the Alexandria database"}, "ground_state": {"method": "r²SCAN+rVV10", "program": "dft", "energy_above_hull_meV_per_atom": 118, "band_gap_eV": 2.69, "band_gap_with_spin_orbit_eV": 1.97, "magnetic_order": "none"}, "notes_on_the_results": {"notes": ["The valence bands are as high at a point near k = (0, 0, 1), to within 0.01 eV.", "The remaining notes are on the crystal's structure and ground state.", "The crystal's relaxation moved far from the starting structure."]}, "run_times": {"this_property": ["HSE06 single point with band energies, 2 runs (10 atoms, bands at 4 k-points): 24 s (16 k-points) and 51 s (3×3×3 k-mesh) on 16 vCPUs (Intel Xeon).", "HSE06+SOC single point with band energies (10 atoms, 16 k-points, bands at 4 k-points): 3.2 min on 16 vCPUs (Intel Xeon).", "Together these used 71 vCPU-minutes."]}}